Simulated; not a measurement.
{"material": "Ti(0001) on LaScO₃(100) (orthorhombic perovskite structure)", "family": "metal films on oxides and halides", "design": {"metal": "Ti(0001)", "substrate": "LaScO3(100)"}, "interface": "Ti(0001) on LaScO₃(100) (orthorhombic perovskite structure)", "metal_structure": "hcp", "model": "A clean film on a clean face, at 0 K. It is strained to a common cell with at least six of its atoms to a layer, and never to a smaller one or a multiple of that, even where the two lattices match, so it usually meets the face at many different sites. The work of adhesion is the work to part them, or twice the metal's surface energy if that is less. The contact angle follows from it by the Young–Dupré equation.", "method": "r²SCAN+rVV10 with PAW at 450 eV, in the DFT code. The learned potential PET-MAD searched for the face's reconstruction and the film's placing, and DFT relaxed the lowest that it found, with the ceramic's lower half held and the film's outer layers rigid. There is no dipole correction. Each material's crystal and surface energy, and an insulator's band edges, were calculated once beforehand, and aren't among this design's timed runs.", "check_against_measurements": {"summary": "The work of adhesion was compared with published wetting, mostly read at second hand (Harding 1970, Ogino 1973, Li 1992, Gladkikh 2015, and others). Nearly all is of liquid drops, whose works were divided by 0.78, the median ratio of the liquids' measured tensions to the calculated surface energies. On 46 pairs, changes were 0.73 J/m² off, against 0.84 for predicting none, but changes of substrate alone were no better than predicting none, and Fe, Co and Ni on silica came out about 1 J/m² too low. So the least change is supported only for a change of metal. A single contact angle, fitted to all pairs, does better, at 0.60. Pairs that reacted in the laboratory were left out, though some are allowed here, such as Ti on MgO. The angle was not scored, and the height and the barrier are unchecked. Three pairs that were found later, on Y₂O₃ and BaTiO₃, were missed by 0.4 to 0.6 J/m², and leave those figures nearly as they are. Only 16 of the listed crystals were compared, so the rest are unchecked, as are films of Sb, Bi and compounds.", "properties": {"work of adhesion": {"bar": "missed, with an error in a change of 0.73 J/m² where at most 0.45 was allowed, and 73% of signs right where 80% were needed", "least_change_taken_as_resolved": "0.8 J/m²"}}, "failed": {"a work of adhesion's change between two substrates": "an error in a change of 0.68 J/m², against a bar of 0.45 and 0.60 for predicting no change"}}, "work_of_adhesion_J_per_m2": 2.28, "work_to_part_J_per_m2": 2.28, "work_to_part_before_sides_relax_J_per_m2": 4.1, "work_to_part_by_PET_MAD_J_per_m2": 2.16, "given_back_as_sides_relax_J_per_m2": {"film": 0.18, "ceramic": 1.64}, "contact_angle_degrees": 93, "metal_surface_energy_J_per_m2": 2.4, "ceramic_surface_energy_mean_of_both_faces_J_per_m2": 1.45, "first_layer_above_highest_ceramic_atom_angstrom": 1.23, "first_layer_to_nearest_ceramic_atom": {"Ti–O": {"least_angstrom": 2.01, "mean_angstrom": 2.29, "film_atoms": 12, "film_atoms_near_the_least": 10, "near_means_within_angstrom": 0.35}, "Ti–La": {"least_angstrom": 3.06, "mean_angstrom": 3.43, "film_atoms": 12, "film_atoms_near_the_least": 7, "near_means_within_angstrom": 0.35}, "Ti–Sc": {"least_angstrom": 2.94, "mean_angstrom": 3.35, "film_atoms": 12, "film_atoms_near_the_least": 6, "near_means_within_angstrom": 0.35}}, "in_the_top_angstrom_of_a_cell_of_the_bare_face": "4 O, 1 La and 2 Sc", "area_angstrom2": 91.4, "film_principal_strains": [0.061, -0.0327], "angle_as_laid_between_film_shortest_in_plane_bond_and_face_shortest_repeat_degrees": 0.0, "k_mesh": [5, 2, 1], "electron_barrier_with_HSE06_edges_eV": 1.15, "ceramic_HSE06_gap_on_its_mesh_eV": 5.86, "barrier_range_over_the_middle_atoms_eV": 0.32, "barrier_definition": "The bulk's HSE06 conduction edge, lined up on the electrostatic potential at the slab's middle atoms, less the slab's r²SCAN+rVV10 Fermi level. The range is the span of those atoms' line-ups. That span is between single sites of a thin, relaxed slab, and isn't the mean's error. In 173 test designs the innermost atoms alone moved the mean by at most about 0.25 eV.", "bulk_HSE06_and_r2SCAN_edges_seconds_on_16_CPUs": 309, "crystals": ["LaScO₃ is indexed in Pnma, with a = 5.776 Å, b = 8.071 Å, c = 5.665 Å, as DFT relaxed it. It started from the Crystallography Open Database's entry 1532823, which PET-MAD relaxed first."], "structure_relaxed_by_PET_MAD": {"cell_angstrom": [[0.0, 5.665, 0.0], [-16.143, 0.0, 0.0], [0.0, 0.0, 30.213]], "elements": ["O", "O", "O", "O", "La", "La", "O", "O", "Sc", "Sc", "Sc", "Sc", "O", "O", "La", "La", "O", "O", "O", "O", "O", "O", "O", "O", "La", "La", "O", "O", "Sc", "Sc", "Sc", "Sc", "O", "O", "La", "La", "O", "O", "O", "O", "O", "O", "O", "O", "La", "La", "O", "O", "Sc", "Sc", "Sc", "Sc", "O", "O", "La", "La", "O", "O", "O", "O", "O", "O", "O", "O", "La", "La", "O", "O", "Sc", "Sc", "Sc", "Sc", "O", "O", "La", "La", "O", "O", "O", "O", "Ti", "Ti", "Ti", "Ti", "Ti", "Ti", "Ti", "Ti", "Ti", "Ti", "Ti", "Ti", "Ti", "Ti", "Ti", "Ti", "Ti", "Ti", "Ti", "Ti", "Ti", "Ti", "Ti", "Ti", "Ti", "Ti", "Ti", "Ti", "Ti", "Ti", "Ti", "Ti", "Ti", "Ti", "Ti", "Ti", "Ti", "Ti", "Ti", "Ti", "Ti", "Ti", "Ti", "Ti", "Ti", "Ti", "Ti", "Ti"], "positions_angstrom": [[-4.155, 0.891, 5.501], [-12.227, 0.891, 5.501], [-7.952, 0.891, 5.5], [-16.024, 0.891, 5.5], [-2.018, 0.109, 6.211], [-10.09, 0.109, 6.211], [-6.054, 3.338, 6.114], [-14.126, 3.338, 6.114], [-16.042, 2.668, 6.434], [-7.97, 2.668, 6.434], [-4.138, 2.668, 6.433], [-12.209, 2.668, 6.433], [-2.018, 2.457, 6.499], [-10.09, 2.457, 6.499], [-6.055, 5.635, 6.536], [-14.126, 5.635, 6.536], [-3.653, 4.466, 7.526], [-11.725, 4.466, 7.526], [-0.382, 4.466, 7.526], [-8.454, 4.466, 7.526], [-4.447, 1.719, 8.154], [-12.518, 1.719, 8.154], [-7.659, 1.718, 8.153], [-15.73, 1.718, 8.153], [-2.019, 2.933, 8.971], [-10.09, 2.933, 8.971], [-6.054, 5.099, 9.076], [-14.125, 5.099, 9.076], [-16.12, 5.636, 9.234], [-8.049, 5.636, 9.234], [-4.059, 5.636, 9.233], [-12.13, 5.636, 9.233], [-2.018, 0.529, 9.326], [-10.09, 0.529, 9.326], [-6.054, 2.774, 9.602], [-14.125, 2.774, 9.602], [-3.618, 3.99, 10.446], [-11.69, 3.99, 10.446], [-0.418, 3.99, 10.446], [-8.489, 3.99, 10.446], [-4.41, 1.126, 11.026], [-12.489, 1.138, 11.013], [-7.68, 1.118, 11.028], [-15.744, 1.146, 11.012], [-2.046, 5.605, 11.802], [-10.082, 5.578, 11.85], [-6.05, 3.287, 12.14], [-14.126, 3.325, 12.119], [-0.035, 2.844, 12.107], [-8.127, 2.806, 12.15], [-3.997, 2.822, 12.147], [-12.057, 2.826, 12.152], [-2.016, 2.277, 12.26], [-10.094, 2.243, 12.318], [-6.039, 0.023, 12.377], [-14.094, 0.05, 12.342], [-3.548, 4.497, 13.425], [-11.673, 4.478, 13.419], [-0.506, 4.56, 13.41], [-8.536, 4.442, 13.434], [-4.22, 1.693, 13.976], [-12.353, 1.7, 13.946], [-7.835, 1.657, 13.944], [-15.926, 1.822, 13.917], [-1.996, 2.911, 14.638], [-10.109, 2.842, 14.77], [-6.024, 5.227, 14.688], [-14.171, 5.328, 14.678], [-0.074, 5.829, 15.035], [-8.072, 5.663, 15.133], [-4.005, 5.683, 15.227], [-12.137, 5.693, 15.145], [-2.048, 0.643, 15.754], [-10.101, 0.423, 15.501], [-6.067, 2.869, 14.974], [-14.099, 2.986, 14.99], [-3.341, 3.823, 16.344], [-11.985, 3.791, 16.401], [-0.044, 4.463, 16.558], [-8.302, 3.774, 16.468], [-1.888, 4.741, 17.527], [-2.336, 7.396, 17.644], [-5.103, 6.586, 18.032], [-7.463, 4.927, 17.939], [-4.62, 9.286, 17.845], [-7.665, 7.757, 17.78], [-10.119, 6.44, 17.486], [-12.655, 4.85, 18.029], [-10.127, 9.184, 17.775], [-12.654, 7.749, 17.781], [-15.14, 5.97, 17.776], [-15.705, 8.712, 17.91], [-0.891, 6.289, 19.813], [-1.173, 9.109, 19.973], [-3.732, 7.828, 20.077], [-6.458, 6.338, 20.165], [-3.578, 5.053, 19.929], [-6.385, 9.114, 20.03], [-9.077, 7.753, 20.012], [-11.717, 6.308, 20.084], [-9.16, 4.906, 20.021], [-11.727, 9.056, 20.116], [-14.358, 7.485, 20.006], [-14.571, 4.676, 20.058], [-2.127, 4.865, 22.4], [-2.127, 7.698, 22.4], [-4.818, 6.282, 22.4], [-7.508, 4.865, 22.4], [-4.818, 9.114, 22.4], [-7.508, 7.698, 22.4], [-10.199, 6.282, 22.4], [-12.889, 4.865, 22.4], [-10.199, 9.114, 22.4], [-12.889, 7.698, 22.4], [-15.58, 6.282, 22.4], [-15.58, 9.114, 22.4], [-1.23, 6.282, 24.713], [-1.23, 9.114, 24.713], [-3.921, 7.698, 24.713], [-6.611, 6.282, 24.713], [-3.921, 4.865, 24.713], [-6.611, 9.114, 24.713], [-9.302, 7.698, 24.713], [-11.992, 6.282, 24.713], [-9.302, 4.865, 24.713], [-11.992, 9.114, 24.713], [-14.683, 7.698, 24.713], [-14.683, 4.865, 24.713]]}, "structure_relaxed_by_DFT": {"cell_angstrom": [[0.0, 5.665, 0.0], [-16.143, 0.0, 0.0], [0.0, 0.0, 30.213]], "elements": ["O", "O", "O", "O", "La", "La", "O", "O", "Sc", "Sc", "Sc", "Sc", "O", "O", "La", "La", "O", "O", "O", "O", "O", "O", "O", "O", "La", "La", "O", "O", "Sc", "Sc", "Sc", "Sc", "O", "O", "La", "La", "O", "O", "O", "O", "O", "O", "O", "O", "La", "La", "O", "O", "Sc", "Sc", "Sc", "Sc", "O", "O", "La", "La", "O", "O", "O", "O", "O", "O", "O", "O", "La", "La", "O", "O", "Sc", "Sc", "Sc", "Sc", "O", "O", "La", "La", "O", "O", "O", "O", "Ti", "Ti", "Ti", "Ti", "Ti", "Ti", "Ti", "Ti", "Ti", "Ti", "Ti", "Ti", "Ti", "Ti", "Ti", "Ti", "Ti", "Ti", "Ti", "Ti", "Ti", "Ti", "Ti", "Ti", "Ti", "Ti", "Ti", "Ti", "Ti", "Ti", "Ti", "Ti", "Ti", "Ti", "Ti", "Ti", "Ti", "Ti", "Ti", "Ti", "Ti", "Ti", "Ti", "Ti", "Ti", "Ti", "Ti", "Ti"], "positions_angstrom": [[-4.155, 0.891, 5.501], [-12.227, 0.891, 5.501], [-7.952, 0.891, 5.5], [-16.024, 0.891, 5.5], [-2.018, 0.109, 6.211], [-10.09, 0.109, 6.211], [-6.054, 3.338, 6.114], [-14.126, 3.338, 6.114], [-16.042, 2.668, 6.434], [-7.97, 2.668, 6.434], [-4.138, 2.668, 6.433], [-12.209, 2.668, 6.433], [-2.018, 2.457, 6.499], [-10.09, 2.457, 6.499], [-6.055, 5.635, 6.536], [-14.126, 5.635, 6.536], [-3.653, 4.466, 7.526], [-11.725, 4.466, 7.526], [-0.382, 4.466, 7.526], [-8.454, 4.466, 7.526], [-4.447, 1.719, 8.154], [-12.518, 1.719, 8.154], [-7.659, 1.718, 8.153], [-15.73, 1.718, 8.153], [-2.019, 2.933, 8.971], [-10.09, 2.933, 8.971], [-6.054, 5.099, 9.076], [-14.125, 5.099, 9.076], [-16.12, 5.636, 9.234], [-8.049, 5.636, 9.234], [-4.059, 5.636, 9.233], [-12.13, 5.636, 9.233], [-2.018, 0.529, 9.326], [-10.09, 0.529, 9.326], [-6.054, 2.774, 9.602], [-14.125, 2.774, 9.602], [-3.618, 3.99, 10.446], [-11.69, 3.99, 10.446], [-0.418, 3.99, 10.446], [-8.489, 3.99, 10.446], [-4.4, 1.127, 10.995], [-12.497, 1.141, 10.984], [-7.669, 1.127, 10.986], [-15.739, 1.149, 10.976], [-2.054, 5.589, 11.836], [-10.084, 5.571, 11.869], [-6.044, 3.293, 12.062], [-14.118, 3.334, 12.04], [-0.02, 2.831, 12.117], [-8.114, 2.795, 12.159], [-3.999, 2.803, 12.183], [-12.056, 2.813, 12.164], [-2.005, 2.26, 12.246], [-10.086, 2.236, 12.279], [-6.03, 0.024, 12.379], [-14.103, 0.049, 12.365], [-3.528, 4.457, 13.428], [-11.662, 4.474, 13.384], [-0.488, 4.537, 13.387], [-8.542, 4.443, 13.383], [-4.272, 1.648, 13.931], [-12.366, 1.672, 13.907], [-7.798, 1.638, 13.903], [-15.852, 1.77, 13.857], [-1.958, 2.885, 14.67], [-10.079, 2.834, 14.807], [-6.03, 5.152, 14.62], [-14.155, 5.249, 14.659], [-0.059, 5.807, 15.026], [-8.06, 5.616, 15.093], [-4.029, 5.644, 15.257], [-12.111, 5.662, 15.112], [-2.049, 0.637, 15.663], [-10.085, 0.383, 15.461], [-6.07, 2.834, 15.057], [-14.076, 2.928, 15.068], [-3.272, 3.754, 16.4], [-11.862, 3.88, 16.381], [-0.098, 4.52, 16.577], [-8.265, 3.796, 16.369], [-1.894, 4.734, 17.557], [-2.38, 7.366, 17.636], [-5.015, 6.46, 18.057], [-7.423, 4.915, 17.872], [-4.651, 9.239, 17.853], [-7.612, 7.739, 17.844], [-10.051, 6.406, 17.482], [-12.828, 4.734, 17.959], [-10.163, 9.123, 17.806], [-12.765, 7.684, 17.85], [-15.288, 6.103, 17.849], [-15.511, 8.875, 17.928], [-0.976, 6.24, 19.884], [-1.101, 9.08, 19.97], [-3.711, 7.808, 20.057], [-6.547, 6.327, 20.129], [-3.542, 4.981, 19.942], [-6.354, 9.145, 20.012], [-9.136, 7.693, 20.017], [-11.671, 6.223, 19.944], [-9.135, 4.864, 19.963], [-11.745, 9.028, 20.085], [-14.392, 7.543, 20.056], [-14.528, 4.718, 20.1], [-2.168, 4.834, 22.369], [-2.168, 7.666, 22.369], [-4.858, 6.25, 22.369], [-7.549, 4.834, 22.369], [-4.858, 9.082, 22.369], [-7.549, 7.666, 22.369], [-10.239, 6.25, 22.369], [-12.93, 4.834, 22.369], [-10.239, 9.082, 22.369], [-12.93, 7.666, 22.369], [-15.62, 6.25, 22.369], [-15.62, 9.082, 22.369], [-1.271, 6.25, 24.682], [-1.271, 9.082, 24.682], [-3.962, 7.666, 24.682], [-6.652, 6.25, 24.682], [-3.962, 4.834, 24.682], [-6.652, 9.082, 24.682], [-9.342, 7.666, 24.682], [-12.033, 6.25, 24.682], [-9.342, 4.834, 24.682], [-12.033, 9.082, 24.682], [-14.723, 7.666, 24.682], [-14.723, 4.834, 24.682]]}, "notes_on_the_results": {"warnings": ["The ceramic's top, from which the height is taken, is at its highest O, and 0.66 Å above the bare face's. Of the atoms in its outer 1 Å, 6 of 6 O have risen by 0.16 to 0.66 Å, 3 of 4 Sc have risen by 0.11 to 0.27 Å and 2 of 2 La have sunk by 0.14 to 0.15 Å. The rest have kept their heights within 0.1 Å."]}, "run_times": ["search of a film's placings with PET-MAD (128 atoms): 113 s on 16 vCPUs (AMD EPYC).", "r²SCAN+rVV10 relaxation of a slab, 5 runs (48 to 128 atoms): 60 to 957 s each on 16 vCPUs (AMD EPYC, Intel Xeon).", "r²SCAN+rVV10 levels of a slab (128 atoms): 175 s on 16 vCPUs (AMD EPYC)."]}